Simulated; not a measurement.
{"formula": "Sn3(P2O7)2", "space_group": "P-1", "property": "relaxed structure and formation energy", "method": {"name": "r²SCAN+rVV10", "program": "dft", "known_error": "On layered crystals in our tests, it missed measured formation enthalpies by 0.08 eV per atom and volumes by 1.9% on average. Its competing phases and elements may have used any of our builds. Put on one zero, their energies agreed within 0.13 meV per atom in nine of ten, but about one magnetic run in fifty ended in another state."}, "notes": ["The values with spin–orbit coupling rest on a further run, with no atom moved. All the others leave it out.", "The hull is built from a list of measured and predicted phases of these elements, in the same method. Most of those were relaxed by a learned potential and then loosely by DFT, which in a few left the potential's cell as it was.", "A label such as Sn1 counts that element's sites, in the structure's order.", "The formation energy is relative to grey Sn, black P (measured enthalpies usually start from red P or else from white P, which lies higher) and O₂ molecules.", "The gap in r²SCAN+rVV10 is typically 20 to 30% too narrow, by our tests."], "caution": "Some of these results are doubtful; see the notes after them.", "values": {"formation_energy_eV_per_atom": -2.137, "energy_above_hull_meV_per_atom": 47, "cohesive_energy_eV_per_atom": 5.21, "band_gap_eV": 3.78, "gap_is_direct": false, "least_direct_gap_eV": 3.96, "density_g_per_cm3": 3.68, "volume_Å3_per_atom": 15.12, "magnetic_order": "none", "formation_energy_with_spin_orbit_eV_per_atom": -2.132, "band_gap_with_spin_orbit_eV": 3.79, "least_direct_gap_with_spin_orbit_eV": 3.97, "dimensions_of_bonding": 3, "is_polar": false, "nearest_neighbours_Å": {"P–O": 1.49, "Sn–O": 2.0}, "neighbours": {"Sn1": "6 O (2 at 2.00 and 4 at 2.05 Å) [SnO₆ octahedron, angles 87 to 93°]", "Sn2": "5 O (3 at 2.15 to 2.27, 1 at 2.57 and 1 at 2.93 Å) [2 more O at 3.05 to 3.13 Å]", "P1 and P2": "4 O at 1.49 to 1.60 Å", "O1": "1 P at 1.53 Å and 2 Sn at 2.15 and 2.57 Å", "O2, O3, O6 and O7": "1 P at 1.51 to 1.53 Å and 1 Sn at 2.00 to 2.15 Å (P–O–Sn 116 to 156°)", "O4": "2 P at 1.59 and 1.60 Å (168° apart) and 1 Sn at 2.93 Å", "O5": "1 P at 1.49 Å and 1 Sn at 2.27 Å (P–O–Sn 166°)"}, "shortest_distances_of_other_pairs_Å": {"Sn–P": 3.12, "Sn–Sn": 3.92}, "lowest_mixture_of_other_formulas": [{"formula": "Sn2P2O7", "space_group": "P-1", "share_of_atoms": 0.524, "formation_energy_eV_per_atom": -2.099, "structure_is_from": "the Materials Project"}, {"formula": "SnP2O7", "space_group": "P-1", "share_of_atoms": 0.476, "formation_energy_eV_per_atom": -2.277, "structure_is_from": "the Materials Project"}], "energy_above_that_mixture_meV_per_atom": 47}, "structure": {"cell": {"a": 5.483, "b": 6.984, "c": 9.006, "alpha": 90.8, "beta": 83.35, "gamma": 68.28}, "sites": [["Sn", "1a", 0, 0, 0], ["Sn", "2i", 0.1545, 0.6077, 0.3292], ["P", "2i", 0.2354, 0.6446, 0.7178], ["P", "2i", 0.3462, 0.3079, 0.9602], ["O", "2i", -0.0742, 0.4198, 0.386], ["O", "2i", 0.0681, 0.852, 0.7987], ["O", "2i", 0.1938, 0.1801, 0.9073], ["O", "2i", 0.3218, 0.4731, 0.8357], ["O", "2i", 0.2343, 0.4181, 0.1101], ["O", "2i", 0.3558, 0.8135, 0.0604], ["O", "2i", 0.4908, 0.6437, 0.6332]], "relaxed_in": "r²SCAN+rVV10", "before_relaxation": {"source": "a calculated one from the Materials Project", "space_group": "P-1", "cell": {"a": 5.673, "b": 7.053, "c": 8.818, "alpha": 80.57, "beta": 87.46, "gamma": 67.53}, "sites": [["Sn", "1a", 0, 0, 0], ["Sn", "2i", 0.2315, 0.5115, 0.3189], ["P", "2i", 0.1668, 0.7252, 0.7035], ["P", "2i", 0.3466, 0.3073, 0.9522], ["O", "2i", 0.028, 0.3065, 0.3933], ["O", "2i", 0.0535, 0.9137, 0.7874], ["O", "2i", 0.164, 0.2118, 0.8992], ["O", "2i", 0.2704, 0.527, 0.8415], ["O", "2i", 0.3071, 0.341, 0.1164], ["O", "2i", 0.3712, 0.8091, 0.088], ["O", "2i", 0.3948, 0.7296, 0.6065]]}}, "notes_on_the_results": {"notes": ["DFT reaches this structure both by itself and after a learned potential has taken the relaxation's first steps. No distortion of lower symmetry was looked for, except any that an order of spins or orbitals brings, so the crystal may be unstable against one.", "The crystal's relaxation moved far from the starting structure.", "Through its 6 O, Sn1 shares corners with 6 P. Through its 5 O, Sn2 shares edges with 1 Sn and 1 P, and corners with 4 P. Through its 4 O, P1 shares an edge with 1 Sn, and corners with 3 Sn and 1 P (P–O–P 168°). Through its 4 O, P2 shares corners with 4 Sn and 1 P (P–O–P 168°).", "The crystal's strongest bonds, judged by their lengths, formed layers before its relaxation, and now form a three-dimensional network. A bond that joins them, Sn–O, has shortened from 3.09 to 2.57 Å.", "Another structure of this formula, one from the Materials Project in space group P2_1/c, lies 15 meV per atom below the crystal. That structure has a formation energy of −2.151 eV per atom and 14.0 Å³ per atom, and is listed with 42 atoms in its primitive cell. On its own mesh of k-points, that structure's gap is 4.0 eV in r²SCAN+rVV10.", "No moments survive from a start with parallel spins.", "The band gap is indirect, from the zone-boundary point k = (0.5, 0, 0) to a point near k = (0.01, 0.25, −0.38). The least direct gap lies at Γ. Here k is in the reciprocal axes of the conventional cell."]}, "run_times": {"relaxation_and_ground_state": ["The learned potential PET-MAD, first guess at the structure, which DFT may not use (21 atoms): 25 s on 4 vCPUs (AMD EPYC).", "r²SCAN+rVV10 single point, 2 runs (21 atoms, spin-polarised): 6 s (40 k-points) and 7 s (30 k-points) on 16 vCPUs (AMD EPYC).", "r²SCAN+rVV10 single point (21 atoms, 24 k-points): 24 s on 4 vCPUs (Intel Xeon).", "r²SCAN+rVV10 relaxation, 4 runs (21 atoms): from 8 s (24 k-points, 2 steps) to 19 s (30 k-points, 9 steps) on 16 vCPUs (AMD EPYC), summing to 52 s.", "r²SCAN+rVV10 single point with band energies, 3 runs (21 atoms, 40 k-points): from 9 s (bands at 74 k-points) to 12 s (bands at 116 k-points) on 16 vCPUs (AMD EPYC), summing to 30 s.", "r²SCAN+rVV10+SOC single point with band energies (21 atoms, 24 k-points, bands at 14 k-points): 20 s on 16 vCPUs (AMD EPYC).", "Together these used 34 vCPU-minutes."]}}